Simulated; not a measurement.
{"formula": "SrLa3Ir", "space_group": "Imma", "property": "Bader charges", "method": {"name": "r²SCAN, with Bader's analysis of the density", "program": "our DFT code", "known_error": "In our tests on over 100 crystals, our DFT code's and VASP's mean charges of an element differed by 0.01 e in the median, and by about 0.3 e at most, in perchlorates, where our DFT code's match a calculation with all the electrons."}, "notes": ["Sites are numbered by element in the order of the structure's list, and are given only where an element's atoms differ by 0.05 e or more.", "A Bader charge is not an oxidation state: in a salt it's usually smaller, and in an alloy it also counts how the atoms share the space.", "Our own script averages the atoms' charges, and gives any maximum of the density on a bond between two like atoms of a non-metal or metalloid to those atoms.", "Electrons between the atoms, as in an electride, count as an atom's unless the density has a maximum there.", "The values leave out spin–orbit coupling."], "structure": {"cell": {"a": 8.168, "b": 11.636, "c": 8.057}, "sites": [["Sr", "4e", 0, 0.25, 0.4424], ["La", "4e", 0, 0.25, 0.9599], ["La", "8g", 0.25, 0.5177, 0.25], ["Ir", "4a", 0, 0, 0]], "relaxed_in": "r²SCAN", "starting_structure": "a calculated one from the Open Quantum Materials Database"}, "values": {"mean_charges_e": {"Sr": 0.94, "La": 0.51, "Ir": -2.48}, "charges_of_unlike_sites_e": {"La1": 0.47, "La2": 0.53}, "mean_basin_volumes_Å3": {"Sr": 29.9, "La": 40.1, "Ir": 41.0}}, "ground_state": {"method": "r²SCAN", "program": "our DFT code", "energy_above_hull_meV_per_atom": 69, "magnetic_order": "none"}, "run_times": {"this_property": ["Our DFT code, r²SCAN single point with Bader charges (10 atoms, 6×6×6 k-mesh): 46 s on 4 vCPUs (AMD EPYC)."]}}